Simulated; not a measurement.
{"formula": "KLuPo2", "space_group": "R-3m", "property": "refractive index and optical absorption", "method": {"name": "r²SCAN with spin–orbit coupling, by independent particles, with the shift that would give HSE06's gap without the coupling, and without excitons, local fields or phonons", "program": "dft", "known_error": "In our tests it missed 15 measured gaps of compounds of Tl, Pb or Bi by 0.4 eV on average, mostly too low, and eight refractive indices were 4% too high."}, "notes": ["Each transition is smeared by 0.1 eV, which limits how well an onset is placed.", "The remaining notes are on the crystal's structure and ground state.", "Nearly all the compounds of Po from which the hull is built are copies of like elements' compounds, so a missing competing phase is likelier than usual.", "Without spin–orbit coupling, the gap in r²SCAN+rVV10 of a compound of Pb, Bi or Po can be far wider than the real one, as it is in PbTe and Bi₂Te₃.", "With spin–orbit coupling a gap in r²SCAN+rVV10 is usually too narrow, so it needn't be nearer the real one than the gap without."], "values": {"refractive_index_at_long_wavelengths": 2.86, "electronic_permittivity": 8.16, "refractive_index_at_589_nm": 3.93, "refractive_index_at_589_nm_by_polarisation": {"across c": 4.21, "along c": 3.31}, "birefringence_at_long_wavelengths": 0.3, "birefringence_at_589_nm": 0.897, "abbe_number": null, "onset_of_direct_absorption_at_1_per_μm_eV": 1.5, "onset_above_band_gap_eV": 0.59, "onset_of_direct_absorption_at_10_per_μm_eV": 1.95, "direct_absorption_at_589_nm_per_μm": 23, "efficiency_of_an_ideal_solar_cell_0.5_μm_thick_by_direct_absorption_percent": 17.1}, "structure": {"cell": {"a": 4.489, "c": 24.852}, "sites": [["K", "3a", 0, 0, 0], ["Lu", "3b", 0, 0, 0.5], ["Po", "6c", 0, 0, 0.2367]], "relaxed_in": "r²SCAN+rVV10", "starting_structure": "a guess, made by putting other elements into another crystal's structure, with its cell estimated from like compounds, by learned potentials and a fit to DFT's volumes"}, "ground_state": {"method": "r²SCAN+rVV10", "program": "dft", "energy_above_hull_meV_per_atom": 0, "magnetic_order": "none"}, "notes_on_the_results": {"notes": ["Every transition is moved up by 0.06 eV, which without the coupling would make the least direct gap 2.16 eV, as in HSE06. The coupling narrows r²SCAN's least direct gap by 0.82 eV, to 1.28 eV, which the shift makes 1.35 eV. It narrows r²SCAN's band gap by 0.82 eV, and the same change turns the 1.73 eV in HSE06 into 0.91 eV.", "Some polarisation reaches 1 per μm at 1.47 eV, and at 1.79 eV all of them do, a spread of 0.32 eV. By axis, it is first reached at 1.47 eV across c and 1.79 eV along c.", "Up to 8 eV, the mean ε₂, smoothed by 0.1 eV, has peaks of 10 at 2.3 eV and 8.8 at 5.2 eV.", "Light of 589 nm lies above the direct gap, so the index there is the real part of a complex one, which we haven't tested and which can change fast with the wavelength. The mean index doesn't rise from 656 nm to 486, where it is 3.71 and 2.59, so it has no Abbe number.", "Sunlight (AM1.5G) offers 52.1 mA/cm² above the band gap of 0.91 eV, of which a film 500 nm thick on a mirror, with no reflection at its front, absorbs 30.3 by direct transitions. With only the radiative loss of a perfect absorber with that gap, a film's efficiency would be 17.1%. With so indirect a gap a real film also absorbs with a phonon's help, as silicon does, and could be far more efficient.", "Without the coupling, by the same functional and shift, absorption would reach 1 per μm at 2.25 eV, which is 0.52 eV above its band gap of 1.73 eV; the spread between polarisations would be 0.42 eV; the index at 589 nm would be 3.29; a film's efficiency would be 13.2%."]}, "run_times": {"this_property": ["r²SCAN single point, 2 runs (4 atoms): 5 s (64 k-points) and 12 s (338 k-points) on 4 vCPUs (Intel Xeon).", "r²SCAN single point with band energies, 2 runs (4 atoms, 64 k-points): 6 s (bands at 8 k-points) and 12 s (bands at 51 k-points) on 4 vCPUs (Intel Xeon).", "HSE06 single point with band energies (4 atoms, 108 k-points, bands at 2 k-points): 38 s on 16 vCPUs (Intel Xeon).", "r²SCAN+SOC single point with band energies (4 atoms, 64 k-points, with a search for the band edges over many further k-points): 51 s on 16 vCPUs (Intel Xeon).", "r²SCAN+SOC single point with independent-particle optics (4 atoms, 196 k-points, 12,544-point k-mesh for the optics, 62 empty bands): 21 min on 32 vCPUs (Intel Xeon).", "r²SCAN single point with independent-particle optics (4 atoms, 196 k-points, 12,544-point k-mesh for the optics, 31 empty bands): 3.6 min on 16 vCPUs (Intel Xeon).", "r²SCAN single point with independent-particle optics (4 atoms, 196 k-points, 31 empty bands, k·p interpolation between the k-points): 5.4 min on 4 vCPUs (Intel Xeon).", "Together these used 13 vCPU-hours."]}}